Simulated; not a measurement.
{"subject": "A step of wet etching: the Si–N bond of Si(SiH₃)₂(NH₂)–NHSiH₃, attacked in water by OH⁻, with 3 further water molecules", "context": "The cluster is a free molecule that stands for one site of silicon-rich nitride, with no lattice to hold it. The etchant is met in TMAH, KOH and ammonia baths. Clusters and etchants are crossed systematically, so this needn't be a workable etch, and one step's rate isn't a film's etch rate.", "cluster_smiles": "N[Si:1]([SiH3])([SiH3])[NH:2][SiH3]", "etchant_smiles": "[OH-:3]", "numbered_atoms": "1 is the centre, 2 leaves it, and 3 or an atom like it attacks. Protons on N, O, S and halogens are free to move, so the names are of the starting forms.", "total_charge": -1, "method": {"search": "A learned potential (OrbMol-v2), with a correction for the solvent that we fitted to DFT, searched at random for the complexes, intermediates and saddles, with protons passing directly or by way of the other molecules. It kept only paths on which the named etchant breaks the named bond, though a water may bind the centre too, and which leave the cluster's other bonds whole. So an attack by another of the molecules, on another bond or on a capping group may be faster. Most of that search ran on a quicker network that we taught to copy the potential, which then refined the lowest. All structures are closed shells, so no path by way of radicals, or of the solid's own electrons and holes, was searched.", "structures_and_vibrations": "B3LYP-D4 in PySCF, in a C-PCM continuum of water with SMD's radii (but at least 2 Å for metals), then converged the lowest candidates, followed each saddle downhill to both its ends by relaxations in short steps, and gave the vibrations, by differences of its forces. Its basis is def2-SVP on H to F, and def2-TZVP on heavier atoms without the main groups' f functions, with diffuse functions on N, chalcogens and halogens. Every structure, vibration and energy here is from DFT or beyond. ", "energies": "Final energies are single points by PySCF, in the def2-TZVPD basis with density fitting, in SMD's continuum of water at 25 °C, with SMD18's radii for Br and I and at least 2 Å for each metal. Elements past Kr have def2's scalar-relativistic core potentials, and there is no other relativity, no spin–orbit coupling and no counterpoise correction. The second continuum is C-PCM, with 1.2 times the van der Waals radii (1.32 Å for H, and at least 2.4 Å for metals) and no surface tensions. The values in a vacuum are on the same structures. There most ions with two or more negative charges don't bind their last electrons, which only the basis holds in. CCSD(T) is a composite estimate of its basis limit in a vacuum, with ωB97M-V's solvation energy added: Hartree–Fock in quadruple zeta, MP2's correlation extrapolated from triple and quadruple zeta (both by PySCF), and Psi4's DLPNO-CCSD(T) less its local MP2 in triple zeta, with its normal cut-offs, but for a tight one on pairs and looser ones on triples. The bases are jun-cc-pV(n+d)Z for H, B to F and Al to Cl, cc-pwCVnZ for the d block, and aug-cc-pwCVnZ less its highest diffuse shell for the heavier p block, with core potentials from Cu on. The d block's outer cores and the heavier p block's d shells are correlated, and other cores are frozen. On 14 small reactions of ours, the local approximation was 0.014 eV (0.6% of their mean size) from canonical CCSD(T) on average, and at most 0.04 eV (3%), and bound every complex a little too weakly.", "charges_and_bond_orders": "Charges, Wiberg's bond orders (both in intrinsic atomic orbitals) and frontier levels are ωB97M-V's in SMD. Atoms are numbered by their lines in that point's own structure, and angles are in degrees.", "free_energies": "A free energy adds to each method's energy the zero-point and thermal terms of a rigid rotor and harmonic oscillator, with Grimme's free-rotor entropy for soft modes, at 1 mol/L. Each state is the lowest arrangement that was found for it, with no symmetry number or entropy of conformers, so values are for one bond. Changes of conformer and of hydrogen bonds, the moves of protons away from an intermediate's centre or within the reactants' and products' complexes, and a metal's uptake of water are all taken to be fast.", "barriers_and_rates": "The barrier is the largest rise in free energy along the path, from the separate reactants, their complex, or any intermediate that is reached before that rise's top. B3LYP-D4, with estimated thermal terms, judges which minima off the path are so reached. But where such a minimum seemed deep enough to raise the barrier, and its way in lay within about 30 kJ/mol of that top, ωB97M-V at 25 °C settles it for all methods. Every method's barrier is along the path that is lowest by ωB97M-V, which needn't be its own lowest. Rates are Eyring's, with no tunnelling or recrossing. The continuum is that of pure water at 25 °C at every temperature, which is a rough stand-in for a hot or concentrated bath, and its own entropy is counted in the energy. Bringing molecules together costs a gas's entropy here, so a barrier from the separate reactants probably grows too fast with temperature, by roughly 15 kJ/mol in 100 K, and these rates give no reliable activation energy."}, "known_errors": "These calculations missed their check against measurements, in every method. On 31 measured rates of molecules in water, ωB97M-V's barriers are 13 kJ/mol (17%) off on average, which is over a hundredfold in rate. It orders 49 of 53 clearly different pairs of molecules' rates rightly, but its differences are about as far off as the measured ones are large. Against 19 etch rates of Si, Ge and their compounds, each taken as one site's barrier, it's 27 kJ/mol (30%) off, and orders only 16 of 21 clear pairs rightly, so it doesn't predict selectivities. Its 22 activation energies are 30 kJ/mol (51%) too low on average. No molecule tested an oxidation, fluoride's attack on Si, or any bond of Si or Ge but Si–O, and nothing tested HfO₂, ZrO₂, a low-k film or any III–V compound but AlN. For Si–N bonds, ωB97M-V's barriers are 38 kJ/mol (40%) too low on average against six etch rates of silicon nitride, and they wrongly make it faster than silica in dilute HF. Water's own path also runs in such a bath, so a barrier above water's doesn't mean that this etchant slows the step. In our own tests, three new searches in place of the one, with an earlier and less thorough way of following them up, moved 102 barriers by 4 kJ/mol (6%) on average, 13 of them by over 10, and by at most 26. Converging and vibrating the structures again in a triple-zeta basis on every atom moved 21 smaller cases' barriers by 1.2 kJ/mol (1.4%) on average, and by at most 4. The forces leave out the grid's response. Adding it, on a finer grid, moved 34 structures' free energies by 0.3 kJ/mol on average (0.4% of a typical barrier), and by at most 3.", "separate_reactants": {"about": "The zero of every level is the cluster alone at 1 mol/L, and the etchant together with its waters at 1 mol/L, each in the continuum.", "cluster": {"centre": "Si2", "centre's_charge": 0.91, "centre's_neighbours": [{"atoms": "Si2–N5", "group": "NH(Si), which leaves", "length_ang": 1.744, "bond_order": 0.79, "charge": -1.18, "hydrogen_bonds_accepted": 0}, {"atoms": "Si2–N1", "group": "NH₂", "length_ang": 1.729, "bond_order": 0.86, "charge": -1.03, "hydrogen_bonds_accepted": 0, "angle_from_the_leaving_atom": 118}, {"atoms": "Si2–Si3", "group": "SiH₃", "length_ang": 2.348, "bond_order": 0.95, "charge": 0.35, "angle_from_the_leaving_atom": 107}, {"atoms": "Si2–Si4", "group": "SiH₃", "length_ang": 2.35, "bond_order": 0.95, "charge": 0.34, "angle_from_the_leaving_atom": 109}], "highest_filled_eV": -9.337, "lowest_empty_eV": 0.945}, "etchant_with_its_waters": {"molecules": "OH⁻ + 3 H₂O", "highest_filled_eV": -9.85}}, "mechanism": "associative: the centre takes a new group, and the bond breaks afterwards", "lowest_path_found": [{"point": "the reactants' complex", "molecules": "Si₄H₁₂N₂ + OH⁻ + 3 H₂O", "free_energy_at_25_C_kJ_per_mol": {"ωB97M-V": 27.4, "PBE0-D3(BJ)": 24.2, "r²SCAN-D4": 20.2, "LC-ωPBE-D3(BJ)": 29.3, "ωB97M-V in C-PCM": 30.0}, "energy_without_thermal_terms_by_ωB97M-V_kJ_per_mol": -37.4, "centre": "Si2", "centre's_charge": 0.93, "centre's_neighbours": [{"atoms": "Si2–N5", "group": "NH(Si), which leaves", "length_ang": 1.722, "bond_order": 0.84, "charge": -1.18, "hydrogen_bonds_accepted": 0}, {"atoms": "Si2–N1", "group": "NH₂", "length_ang": 1.75, "bond_order": 0.79, "charge": -1.0, "hydrogen_bonds_accepted": 1, "angle_from_the_leaving_atom": 109}, {"atoms": "Si2–Si3", "group": "SiH₃", "length_ang": 2.354, "bond_order": 0.94, "charge": 0.33, "angle_from_the_leaving_atom": 111}, {"atoms": "Si2–Si4", "group": "SiH₃", "length_ang": 2.358, "bond_order": 0.93, "charge": 0.32, "angle_from_the_leaving_atom": 110}]}, {"point": "saddle 1", "what": "Between the two ends of its descents, Si2–O10 forms.", "unstable_mode_per_cm": "84i", "that_mode_mostly_changes": ["Si2–O10"], "free_energy_at_25_C_kJ_per_mol": {"ωB97M-V": 42.9, "PBE0-D3(BJ)": 45.9, "r²SCAN-D4": 39.9, "LC-ωPBE-D3(BJ)": 49.1, "ωB97M-V in C-PCM": 45.2}, "energy_without_thermal_terms_by_ωB97M-V_kJ_per_mol": -28.8, "centre": "Si2", "centre's_charge": 0.96, "centre's_neighbours": [{"atoms": "Si2–N5", "group": "NH(Si), which leaves", "length_ang": 1.735, "bond_order": 0.81, "charge": -1.16, "hydrogen_bonds_accepted": 0}, {"atoms": "Si2–N1", "group": "NH₂", "length_ang": 1.757, "bond_order": 0.78, "charge": -0.98, "hydrogen_bonds_accepted": 1, "angle_from_the_leaving_atom": 116}, {"atoms": "Si2–Si3", "group": "SiH₃", "length_ang": 2.336, "bond_order": 0.93, "charge": 0.35, "angle_from_the_leaving_atom": 113}, {"atoms": "Si2–Si4", "group": "SiH₃", "length_ang": 2.38, "bond_order": 0.9, "charge": 0.27, "angle_from_the_leaving_atom": 105}, {"atoms": "Si2–O10", "group": "OH", "length_ang": 2.569, "bond_order": 0.11, "charge": -0.94, "hydrogen_bonds_accepted": 2, "angle_from_the_leaving_atom": 77}]}, {"point": "intermediate 1", "what": "an adduct", "molecules": "Si₄H₁₃N₂O⁻ + 3 H₂O", "free_energy_at_25_C_kJ_per_mol": {"ωB97M-V": 14.8, "PBE0-D3(BJ)": 17.8, "r²SCAN-D4": 12.4, "LC-ωPBE-D3(BJ)": 27.9, "ωB97M-V in C-PCM": 10.1}, "energy_without_thermal_terms_by_ωB97M-V_kJ_per_mol": -67.8, "centre": "Si2", "centre's_charge": 1.13, "centre's_neighbours": [{"atoms": "Si2–N5", "group": "NH(Si), which leaves", "length_ang": 1.779, "bond_order": 0.71, "charge": -1.14, "hydrogen_bonds_accepted": 1}, {"atoms": "Si2–N1", "group": "NH₂", "length_ang": 1.774, "bond_order": 0.75, "charge": -0.98, "hydrogen_bonds_accepted": 1, "angle_from_the_leaving_atom": 125}, {"atoms": "Si2–Si3", "group": "SiH₃", "length_ang": 2.369, "bond_order": 0.87, "charge": 0.25, "angle_from_the_leaving_atom": 117}, {"atoms": "Si2–Si4", "group": "SiH₃", "length_ang": 2.529, "bond_order": 0.71, "charge": 0.1, "angle_from_the_leaving_atom": 90}, {"atoms": "Si2–O7", "group": "OH", "length_ang": 1.819, "bond_order": 0.46, "charge": -0.89, "hydrogen_bonds_accepted": 1, "angle_from_the_leaving_atom": 86}]}, {"point": "saddle 2", "what": "Between the two ends of its descents, H24 moves from O9 to N1.", "unstable_mode_per_cm": "1020i", "that_mode_mostly_changes": ["N1–H24", "O9–H24"], "free_energy_at_25_C_kJ_per_mol": {"ωB97M-V": 37.0, "PBE0-D3(BJ)": 37.4, "r²SCAN-D4": 25.6, "LC-ωPBE-D3(BJ)": 48.8, "ωB97M-V in C-PCM": 31.9}, "energy_without_thermal_terms_by_ωB97M-V_kJ_per_mol": -33.6, "centre": "Si2", "centre's_charge": 1.15, "centre's_neighbours": [{"atoms": "Si2–N5", "group": "NH(Si), which leaves", "length_ang": 1.761, "bond_order": 0.75, "charge": -1.16, "hydrogen_bonds_accepted": 0}, {"atoms": "Si2–N1", "group": "NH₂", "length_ang": 1.92, "bond_order": 0.49, "charge": -0.89, "hydrogen_bonds_accepted": 1, "angle_from_the_leaving_atom": 94}, {"atoms": "Si2–Si3", "group": "SiH₃", "length_ang": 2.521, "bond_order": 0.7, "charge": 0.12, "angle_from_the_leaving_atom": 92}, {"atoms": "Si2–Si4", "group": "SiH₃", "length_ang": 2.379, "bond_order": 0.86, "charge": 0.23, "angle_from_the_leaving_atom": 117}, {"atoms": "Si2–O10", "group": "OH", "length_ang": 1.704, "bond_order": 0.67, "charge": -0.91, "hydrogen_bonds_accepted": 1, "angle_from_the_leaving_atom": 120}], "other_changing_bonds": [{"atoms": "N1–H24", "length_ang": 1.322, "bond_order": 0.42}, {"atoms": "O9–H24", "length_ang": 1.199, "bond_order": 0.45}]}, {"point": "intermediate 2", "what": "an adduct", "molecules": "Si₄H₁₄N₂O + OH⁻ + 2 H₂O", "free_energy_at_25_C_kJ_per_mol": {"ωB97M-V": 12.8, "PBE0-D3(BJ)": 14.5, "r²SCAN-D4": 4.8, "LC-ωPBE-D3(BJ)": 21.6, "ωB97M-V in C-PCM": 9.4}, "energy_without_thermal_terms_by_ωB97M-V_kJ_per_mol": -62.2, "centre": "Si2", "centre's_charge": 1.11, "centre's_neighbours": [{"atoms": "Si2–N5", "group": "NH(Si), which leaves", "length_ang": 1.749, "bond_order": 0.76, "charge": -1.17, "hydrogen_bonds_accepted": 0}, {"atoms": "Si2–N1", "group": "NH₃", "length_ang": 2.137, "bond_order": 0.33, "charge": -0.78, "hydrogen_bonds_accepted": 0, "angle_from_the_leaving_atom": 86}, {"atoms": "Si2–Si3", "group": "SiH₃", "length_ang": 2.461, "bond_order": 0.77, "charge": 0.16, "angle_from_the_leaving_atom": 99}, {"atoms": "Si2–Si4", "group": "SiH₃", "length_ang": 2.368, "bond_order": 0.87, "charge": 0.26, "angle_from_the_leaving_atom": 118}, {"atoms": "Si2–O7", "group": "OH", "length_ang": 1.664, "bond_order": 0.75, "charge": -0.95, "hydrogen_bonds_accepted": 0, "angle_from_the_leaving_atom": 122}]}, {"point": "saddle 3", "what": "Between the two ends of its descents, Si2–O8 forms.", "unstable_mode_per_cm": "93i", "that_mode_mostly_changes": ["Si2–O8"], "free_energy_at_25_C_kJ_per_mol": {"ωB97M-V": 54.0, "PBE0-D3(BJ)": 60.5, "r²SCAN-D4": 47.1, "LC-ωPBE-D3(BJ)": 66.1, "ωB97M-V in C-PCM": 48.3}, "energy_without_thermal_terms_by_ωB97M-V_kJ_per_mol": -21.8, "centre": "Si2", "centre's_charge": 1.11, "centre's_neighbours": [{"atoms": "Si2–N5", "group": "NH(Si), which leaves", "length_ang": 1.769, "bond_order": 0.7, "charge": -1.18, "hydrogen_bonds_accepted": 0}, {"atoms": "Si2–N1", "group": "NH₃", "length_ang": 2.106, "bond_order": 0.34, "charge": -0.76, "hydrogen_bonds_accepted": 0, "angle_from_the_leaving_atom": 92}, {"atoms": "Si2–Si3", "group": "SiH₃", "length_ang": 2.374, "bond_order": 0.88, "charge": 0.29, "angle_from_the_leaving_atom": 106}, {"atoms": "Si2–Si4", "group": "SiH₃", "length_ang": 2.437, "bond_order": 0.79, "charge": 0.17, "angle_from_the_leaving_atom": 98}, {"atoms": "Si2–O7", "group": "OH", "length_ang": 1.702, "bond_order": 0.65, "charge": -0.93, "hydrogen_bonds_accepted": 0, "angle_from_the_leaving_atom": 101}, {"atoms": "Si2–O8", "group": "OH", "length_ang": 2.707, "bond_order": 0.11, "charge": -0.92, "hydrogen_bonds_accepted": 2, "angle_from_the_leaving_atom": 175}]}, {"point": "intermediate 3", "what": "an adduct", "molecules": "Si₄H₁₅N₂O₂⁻ + 2 H₂O", "free_energy_at_25_C_kJ_per_mol": {"ωB97M-V": 12.3, "PBE0-D3(BJ)": 22.4, "r²SCAN-D4": 11.4, "LC-ωPBE-D3(BJ)": 26.5, "ωB97M-V in C-PCM": 11.5}, "energy_without_thermal_terms_by_ωB97M-V_kJ_per_mol": -74.8, "centre": "Si2", "centre's_charge": 1.2, "centre's_neighbours": [{"atoms": "Si2–N5", "group": "NH(Si), which leaves", "length_ang": 1.849, "bond_order": 0.56, "charge": -1.15, "hydrogen_bonds_accepted": 1}, {"atoms": "Si2–N1", "group": "NH₃", "length_ang": 2.052, "bond_order": 0.36, "charge": -0.74, "hydrogen_bonds_accepted": 0, "angle_from_the_leaving_atom": 89}, {"atoms": "Si2–Si3", "group": "SiH₃", "length_ang": 2.459, "bond_order": 0.75, "charge": 0.14, "angle_from_the_leaving_atom": 95}, {"atoms": "Si2–Si4", "group": "SiH₃", "length_ang": 2.472, "bond_order": 0.75, "charge": 0.14, "angle_from_the_leaving_atom": 177}, {"atoms": "Si2–O7", "group": "OH", "length_ang": 1.797, "bond_order": 0.53, "charge": -0.93, "hydrogen_bonds_accepted": 0, "angle_from_the_leaving_atom": 90}, {"atoms": "Si2–O8", "group": "OH", "length_ang": 1.806, "bond_order": 0.53, "charge": -0.9, "hydrogen_bonds_accepted": 1, "angle_from_the_leaving_atom": 88}]}, {"point": "saddle 4", "what": "Between the two ends of its descents, H23 moves from O10 to N5.", "unstable_mode_per_cm": "952i", "that_mode_mostly_changes": ["O10–H23", "N5–H23"], "free_energy_at_25_C_kJ_per_mol": {"ωB97M-V": 36.9, "PBE0-D3(BJ)": 40.1, "r²SCAN-D4": 27.1, "LC-ωPBE-D3(BJ)": 44.5, "ωB97M-V in C-PCM": 35.7}, "energy_without_thermal_terms_by_ωB97M-V_kJ_per_mol": -46.2, "note": "By ωB97M-V, with the thermal terms, it lies under a neighbouring minimum, and so is no barrier from that side.", "centre": "Si2", "centre's_charge": 1.17, "centre's_neighbours": [{"atoms": "Si2–N5", "group": "NH₂(Si), which leaves", "length_ang": 1.934, "bond_order": 0.48, "charge": -1.02, "hydrogen_bonds_accepted": 0}, {"atoms": "Si2–N1", "group": "NH₃", "length_ang": 2.019, "bond_order": 0.4, "charge": -0.76, "hydrogen_bonds_accepted": 0, "angle_from_the_leaving_atom": 89}, {"atoms": "Si2–Si3", "group": "SiH₃", "length_ang": 2.446, "bond_order": 0.77, "charge": 0.16, "angle_from_the_leaving_atom": 93}, {"atoms": "Si2–Si4", "group": "SiH₃", "length_ang": 2.455, "bond_order": 0.77, "charge": 0.16, "angle_from_the_leaving_atom": 178}, {"atoms": "Si2–O7", "group": "OH", "length_ang": 1.791, "bond_order": 0.53, "charge": -0.93, "hydrogen_bonds_accepted": 0, "angle_from_the_leaving_atom": 88}, {"atoms": "Si2–O8", "group": "OH", "length_ang": 1.796, "bond_order": 0.54, "charge": -0.9, "hydrogen_bonds_accepted": 1, "angle_from_the_leaving_atom": 86}], "other_changing_bonds": [{"atoms": "N5–H23", "length_ang": 1.237, "bond_order": 0.49}, {"atoms": "O10–H23", "length_ang": 1.292, "bond_order": 0.37}]}, {"point": "intermediate 4", "what": "an adduct", "molecules": "Si₄H₁₆N₂O₂ + OH⁻ + H₂O", "free_energy_at_25_C_kJ_per_mol": {"ωB97M-V": 38.4, "PBE0-D3(BJ)": 45.0, "r²SCAN-D4": 34.1, "LC-ωPBE-D3(BJ)": 46.2, "ωB97M-V in C-PCM": 40.6}, "energy_without_thermal_terms_by_ωB97M-V_kJ_per_mol": -52.0, "centre": "Si2", "centre's_charge": 1.15, "centre's_neighbours": [{"atoms": "Si2–N5", "group": "NH₂(Si), which leaves", "length_ang": 2.008, "bond_order": 0.41, "charge": -0.95, "hydrogen_bonds_accepted": 0}, {"atoms": "Si2–N1", "group": "NH₃", "length_ang": 1.994, "bond_order": 0.42, "charge": -0.76, "hydrogen_bonds_accepted": 0, "angle_from_the_leaving_atom": 87}, {"atoms": "Si2–Si3", "group": "SiH₃", "length_ang": 2.438, "bond_order": 0.79, "charge": 0.17, "angle_from_the_leaving_atom": 92}, {"atoms": "Si2–Si4", "group": "SiH₃", "length_ang": 2.438, "bond_order": 0.79, "charge": 0.18, "angle_from_the_leaving_atom": 178}, {"atoms": "Si2–O7", "group": "OH", "length_ang": 1.785, "bond_order": 0.54, "charge": -0.93, "hydrogen_bonds_accepted": 0, "angle_from_the_leaving_atom": 87}, {"atoms": "Si2–O8", "group": "OH", "length_ang": 1.791, "bond_order": 0.54, "charge": -0.91, "hydrogen_bonds_accepted": 1, "angle_from_the_leaving_atom": 84}]}, {"point": "saddle 5", "what": "Between the two ends of its descents, Si2–N1 breaks, Si2–N5 breaks and H25 moves from O8 to O10.", "unstable_mode_per_cm": "103i", "that_mode_mostly_changes": ["Si2–N5"], "free_energy_at_25_C_kJ_per_mol": {"ωB97M-V": 38.7, "PBE0-D3(BJ)": 49.2, "r²SCAN-D4": 35.3, "LC-ωPBE-D3(BJ)": 50.5, "ωB97M-V in C-PCM": 41.8}, "energy_without_thermal_terms_by_ωB97M-V_kJ_per_mol": -44.3, "centre": "Si2", "centre's_charge": 1.11, "centre's_neighbours": [{"atoms": "Si2–N5", "group": "NH₂(Si), which leaves", "length_ang": 2.421, "bond_order": 0.2, "charge": -0.98, "hydrogen_bonds_accepted": 0}, {"atoms": "Si2–N1", "group": "NH₃", "length_ang": 2.115, "bond_order": 0.38, "charge": -0.76, "hydrogen_bonds_accepted": 0, "angle_from_the_leaving_atom": 82}, {"atoms": "Si2–Si3", "group": "SiH₃", "length_ang": 2.393, "bond_order": 0.85, "charge": 0.25, "angle_from_the_leaving_atom": 84}, {"atoms": "Si2–Si4", "group": "SiH₃", "length_ang": 2.398, "bond_order": 0.83, "charge": 0.23, "angle_from_the_leaving_atom": 173}, {"atoms": "Si2–O7", "group": "OH", "length_ang": 1.752, "bond_order": 0.58, "charge": -0.93, "hydrogen_bonds_accepted": 0, "angle_from_the_leaving_atom": 89}, {"atoms": "Si2–O8", "group": "OH", "length_ang": 1.707, "bond_order": 0.65, "charge": -0.98, "hydrogen_bonds_accepted": 0, "angle_from_the_leaving_atom": 82}]}, {"point": "the products' complex", "molecules": "Si₃H₈NO⁻ + SiH₅N + 3 H₂O", "free_energy_at_25_C_kJ_per_mol": {"ωB97M-V": -25.2, "PBE0-D3(BJ)": -27.3, "r²SCAN-D4": -34.2, "LC-ωPBE-D3(BJ)": -18.8, "ωB97M-V in C-PCM": -24.6}, "energy_without_thermal_terms_by_ωB97M-V_kJ_per_mol": -87.0, "centre": "Si2", "centre's_charge": 1.04, "centre's_neighbours": [{"atoms": "Si2–N5", "group": "NH₂(Si), which leaves", "length_ang": 3.905, "bond_order": 0, "charge": -1.03, "hydrogen_bonds_accepted": 1}, {"atoms": "Si2–N1", "group": "NH₂", "length_ang": 1.762, "bond_order": 0.75, "charge": -1.01, "hydrogen_bonds_accepted": 1}, {"atoms": "Si2–Si3", "group": "SiH₃", "length_ang": 2.37, "bond_order": 0.88, "charge": 0.27}, {"atoms": "Si2–Si4", "group": "SiH₃", "length_ang": 2.367, "bond_order": 0.91, "charge": 0.28}, {"atoms": "Si2–O7", "group": "O", "length_ang": 1.606, "bond_order": 0.94, "charge": -1.04, "hydrogen_bonds_accepted": 3}]}], "barrier": {"at_25_C_kJ_per_mol": {"ωB97M-V": 54.0, "PBE0-D3(BJ)": 60.5, "r²SCAN-D4": 47.1, "LC-ωPBE-D3(BJ)": 66.1, "ωB97M-V in C-PCM": 48.3}, "range_over_the_methods_kJ_per_mol": 19.0, "that_range_as_percent_of_ωB97M-V's_barrier": 35, "by_ωB97M-V_it_runs": "from the separate reactants to saddle 3", "its_parts_by_ωB97M-V_kJ_per_mol": {"energy_in_a_vacuum": -94.5, "the_continuum": 72.7, "zero_point_energy": 14.9, "thermal_enthalpy": -4.7, "minus_T_times_entropy": 65.7}, "the_same_rise_by_the_structures'_B3LYP-D4_kJ_per_mol": 75.1}, "rates": [{"celsius": 25, "barrier_by_ωB97M-V_kJ_per_mol": 54.0, "log10_of_the_rate_per_second_with_1_mol_per_L_of_etchant": {"ωB97M-V": 3.3, "PBE0-D3(BJ)": 2.2, "r²SCAN-D4": 4.5, "LC-ωPBE-D3(BJ)": 1.2, "ωB97M-V in C-PCM": 4.3}, "log10_of_the_dilute_rate_constant_from_the_separate_reactants_by_ωB97M-V_L_per_mol_s": 3.3}, {"celsius": 80, "barrier_by_ωB97M-V_kJ_per_mol": 65.5, "log10_of_the_rate_per_second_with_1_mol_per_L_of_etchant": {"ωB97M-V": 3.2, "PBE0-D3(BJ)": 2.2, "r²SCAN-D4": 4.2, "LC-ωPBE-D3(BJ)": 1.4, "ωB97M-V in C-PCM": 4.0}}], "net_reaction": {"about": "That bond's reaction with the neutral reagent, between separate molecules in the continuum with no explicit water, each at 1 mol/L but for water, which is pure. Against eight measured equilibria, ωB97M-V's net reactions are 28 kJ/mol (109%) too favourable for the four in which HF replaces a borate's OH, and 6 (47%) off on average for the rest.", "smiles": "N[Si]([SiH3])([SiH3])N[SiH3] + O >> N[SiH3] + N[Si](O)([SiH3])[SiH3]", "free_energy_at_25_C_kJ_per_mol": {"ωB97M-V": -35.7, "PBE0-D3(BJ)": -31.1, "r²SCAN-D4": -38.2, "LC-ωPBE-D3(BJ)": -29.9, "CCSD(T)": -33.0, "ωB97M-V in C-PCM": -40.4}, "energy_without_thermal_terms_by_ωB97M-V_kJ_per_mol": -18.9}, "other_saddles_or_held_points": {"about": "These are the structures' own B3LYP-D4 energies, with no thermal terms, above the reactants' complex. None is on the paths above.", "list": [{"between": ["intermediate 2", "a side reaction's product"], "is_a_saddle": true, "energy_kJ_per_mol": 12.0, "changing_bonds_ang": ["N–Si 2.10", "O–H 1.15", "O–H 1.28"]}, {"between": ["intermediate 1", "a side reaction's product"], "is_a_saddle": true, "energy_kJ_per_mol": 13.4, "changing_bonds_ang": ["Si–O 2.10", "Si–O 2.12"]}, {"between": ["the products' complex", "an adduct"], "is_a_saddle": true, "energy_kJ_per_mol": 31.1, "changing_bonds_ang": ["Si–N 2.39"]}, {"between": ["an adduct", "a side reaction's product"], "is_a_saddle": true, "energy_kJ_per_mol": 31.9, "changing_bonds_ang": ["Si–Si 2.51", "N–H 1.20", "O–H 1.34"]}, {"between": ["the products' complex", "a side reaction's product"], "is_a_saddle": true, "energy_kJ_per_mol": 36.7, "changing_bonds_ang": ["Si–Si 2.49", "Si–N 2.00", "N–H 1.26", "O–H 1.26"]}]}, "starts_in_the_search": 9115, "series": ["Si–NHSiH₃, with NH₂ or SiH₃ on the centre, in which what changes is the number of SiH₃ groups on the centre", "Si(SiH₃)₂(NH₂)–NHSiH₃ with each etchant"], "structures_ang": {"the separate cluster": ["N -0.532 1.493 1.473", "Si 0.172 0.334 0.401", "Si 2.410 0.087 1.067", "Si 0.047 1.306 -1.734", "N -0.522 -1.265 0.351", "Si -1.806 -1.886 -0.625", "H -1.453 1.881 1.271", "H -0.401 1.407 2.481", "H 3.145 -0.797 0.121", "H 2.504 -0.526 2.422", "H 3.114 1.398 1.110", "H 0.355 0.331 -2.816", "H -1.292 1.896 -2.008", "H 1.046 2.408 -1.817", "H -0.209 -1.891 1.097", "H -1.427 -3.164 -1.283", "H -2.103 -0.870 -1.664", "H -3.049 -2.144 0.152"], "the reactants' complex": ["N -1.767 -0.372 -1.750", "Si -0.113 0.100 -1.429", "Si 1.027 -1.903 -0.951", "Si 0.907 1.117 -3.296", "N -0.082 1.171 -0.080", "Si 0.443 2.799 0.074", "O -2.759 -1.096 0.893", "O -0.710 -0.213 2.378", "O 1.924 -0.212 2.413", "O -0.589 -2.604 3.466", "H -1.906 -1.189 -2.348", "H -2.399 0.369 -2.063", "H 0.515 -2.555 0.285", "H 2.479 -1.634 -0.765", "H 0.891 -2.881 -2.067", "H 2.275 1.631 -3.009", "H 0.098 2.239 -3.848", "H 1.030 0.090 -4.369", "H -0.350 0.715 0.820", "H 0.573 3.393 -1.280", "H -0.529 3.601 0.865", "H 1.762 2.928 0.756", "H -2.011 -0.755 1.466", "H 2.195 0.272 1.620", "H 0.332 -2.710 3.746", "H 0.913 -0.185 2.397", "H -2.479 -0.870 -0.024", "H -1.038 0.426 3.027", "H -0.631 -1.673 3.070"], "saddle 1": ["N 1.230 1.080 -1.007", "Si 0.445 -0.437 -0.597", "Si -0.901 -1.375 -2.259", "Si 2.328 -1.891 -0.503", "N -0.259 -0.534 0.986", "Si 0.423 -0.994 2.496", "O -1.178 2.921 1.012", "O 1.687 2.557 1.318", "O -3.777 -0.010 0.103", "O -1.621 1.074 -0.812", "H 2.114 1.011 -1.511", "H 0.630 1.761 -1.473", "H -1.159 -0.432 -3.384", "H -0.264 -2.579 -2.885", "H -2.212 -1.847 -1.734", "H 3.017 -1.873 -1.828", "H 1.937 -3.309 -0.255", "H 3.373 -1.553 0.510", "H -1.740 1.456 -1.692", "H 1.357 0.019 3.071", "H 1.201 -2.251 2.353", "H -0.673 -1.200 3.476", "H -0.222 2.851 1.204", "H -2.932 0.410 -0.299", "H 1.588 1.982 0.506", "H -3.743 -0.936 -0.175", "H -1.340 2.226 0.294", "H 1.852 1.933 2.042", "H -1.161 -0.060 1.043"], "intermediate 1": ["N 0.450 1.688 0.708", "Si 0.117 -0.050 0.834", "Si 0.915 -1.228 2.729", "Si -2.005 0.443 2.118", "N -0.818 -0.989 -0.353", "Si -0.123 -2.268 -1.302", "O 1.573 -0.430 -0.188", "O 0.127 2.694 -1.908", "O 2.088 0.794 -2.520", "O -1.908 0.850 -2.364", "H 1.437 1.941 0.642", "H -0.006 2.310 1.374", "H 0.229 -2.552 2.850", "H 2.381 -1.535 2.785", "H 0.608 -0.508 4.003", "H -2.577 -0.743 2.849", "H -1.876 1.475 3.208", "H -3.194 0.936 1.330", "H -1.796 -1.153 -0.115", "H -1.271 -3.080 -1.802", "H 0.757 -3.195 -0.543", "H 0.615 -1.795 -2.498", "H 2.411 -0.444 0.294", "H 0.839 2.133 -2.291", "H 0.138 2.402 -0.955", "H 1.813 0.174 -3.212", "H 1.889 0.318 -1.664", "H -1.262 1.592 -2.313", "H -1.552 0.220 -1.697"], "saddle 2": ["N 0.892 0.917 -0.495", "Si -0.078 -0.266 0.665", "Si -1.506 -1.881 1.973", "Si -1.869 1.290 0.833", "N 1.144 -0.214 1.932", "Si 2.544 0.776 2.124", "O -2.226 -0.821 -2.328", "O 1.171 -1.188 -3.086", "O -0.261 1.031 -2.729", "O -0.035 -1.497 -0.511", "H 1.839 0.609 -0.738", "H 0.988 1.864 -0.120", "H -2.666 -2.443 1.197", "H -2.167 -1.377 3.231", "H -0.798 -3.122 2.460", "H -1.831 2.561 0.038", "H -1.985 1.718 2.262", "H -3.182 0.653 0.514", "H 0.971 -0.822 2.731", "H 3.596 0.518 1.101", "H 3.126 0.488 3.461", "H 2.239 2.231 2.051", "H -1.694 -1.270 -1.645", "H 0.276 1.046 -1.657", "H 2.114 -0.966 -3.079", "H -0.156 1.897 -3.147", "H -1.636 -0.067 -2.578", "H 0.699 -0.311 -3.130", "H 0.490 -1.353 -1.330"], "intermediate 2": ["N 0.997 0.156 1.243", "Si -0.326 0.416 -0.414", "Si -1.703 0.578 -2.448", "Si 1.409 1.648 -1.451", "N -1.370 1.269 0.701", "Si -2.887 2.039 0.419", "O -0.359 -1.240 -0.572", "O 1.121 -2.902 0.763", "O -0.057 -2.201 2.965", "O 3.270 -1.624 0.068", "H 1.874 -0.290 0.945", "H 0.600 -0.450 1.974", "H -0.813 0.224 -3.606", "H -2.852 -0.380 -2.577", "H -2.282 1.903 -2.855", "H 2.426 2.257 -0.540", "H 2.174 0.797 -2.412", "H 0.841 2.769 -2.259", "H -1.006 1.429 1.641", "H -2.792 3.325 -0.327", "H -3.494 2.339 1.742", "H -3.811 1.164 -0.346", "H 0.232 -1.874 -0.030", "H 0.412 -2.562 2.138", "H 0.982 -3.800 0.431", "H 0.528 -2.419 3.705", "H 3.178 -1.416 -0.873", "H 1.248 1.044 1.683", "H 2.459 -2.197 0.293"], "saddle 3": ["N 1.818 0.965 -0.280", "Si -0.209 0.407 -0.138", "Si 0.091 -0.616 -2.259", "Si -2.411 -0.616 0.077", "N -0.743 2.064 -0.452", "Si -1.164 3.250 0.710", "O 0.096 0.469 1.535", "O 0.835 -2.052 0.298", "O -0.234 -2.103 2.599", "O 3.343 -1.654 0.034", "H 2.039 1.638 0.457", "H 2.048 1.414 -1.170", "H -0.456 0.229 -3.376", "H 1.499 -0.914 -2.670", "H -0.655 -1.905 -2.368", "H -3.310 -0.050 1.143", "H -3.198 -0.408 -1.189", "H -2.506 -2.100 0.298", "H -0.705 2.383 -1.419", "H -2.204 2.773 1.660", "H -1.700 4.441 -0.005", "H -0.023 3.723 1.549", "H 0.182 -2.177 1.649", "H -0.165 -0.340 2.021", "H 0.463 -2.715 -0.299", "H -1.115 -2.499 2.527", "H 3.593 -1.892 -0.870", "H 2.453 0.162 -0.167", "H 2.337 -1.876 0.106"], "intermediate 3": ["N 1.889 -0.244 0.240", "Si 0.017 -0.187 -0.599", "Si -2.166 -0.154 -1.732", "Si 1.060 -0.447 -2.824", "N -0.693 -0.013 1.100", "Si -1.526 -1.343 1.814", "O 0.100 -1.968 -0.374", "O 0.140 1.614 -0.657", "O 1.351 3.036 1.319", "O 1.045 0.850 3.106", "H 1.892 -0.801 1.097", "H 2.587 -0.658 -0.382", "H -3.306 0.478 -0.974", "H -2.752 -1.470 -2.178", "H -2.150 0.636 -3.016", "H 1.109 0.768 -3.718", "H 0.306 -1.444 -3.662", "H 2.479 -0.963 -2.891", "H -1.210 0.862 1.192", "H -0.608 -2.342 2.418", "H -2.351 -0.802 2.938", "H -2.480 -2.073 0.931", "H 0.422 0.492 2.403", "H -0.469 -2.444 -0.992", "H 0.400 1.939 -1.529", "H 0.900 2.561 0.573", "H 2.221 0.691 0.487", "H 0.475 1.048 3.863", "H 1.315 2.380 2.047"], "saddle 4": ["N 1.910 -0.133 0.216", "Si 0.062 -0.155 -0.596", "Si -2.137 -0.158 -1.666", "Si 1.085 -0.475 -2.805", "N -0.678 0.067 1.177", "Si -1.574 -1.305 1.820", "O 0.140 -1.915 -0.272", "O 0.134 1.639 -0.651", "O 1.203 3.025 1.474", "O 1.112 0.693 2.848", "H 1.904 -0.008 1.239", "H 2.402 -1.007 0.018", "H -3.280 0.443 -0.891", "H -2.687 -1.482 -2.127", "H -2.118 0.656 -2.931", "H 1.147 0.729 -3.709", "H 0.311 -1.475 -3.618", "H 2.493 -1.011 -2.848", "H -1.268 0.904 1.165", "H -0.660 -2.282 2.449", "H -2.461 -0.774 2.894", "H -2.455 -1.965 0.829", "H 0.173 0.363 2.025", "H -0.422 -2.432 -0.863", "H 0.402 1.975 -1.517", "H 0.827 2.610 0.660", "H 2.472 0.630 -0.167", "H 0.755 0.584 3.741", "H 1.210 2.259 2.107"], "intermediate 4": ["N 1.863 -0.136 0.236", "Si 0.075 -0.163 -0.647", "Si -2.129 -0.152 -1.688", "Si 1.118 -0.493 -2.826", "N -0.726 0.091 1.176", "Si -1.593 -1.313 1.844", "O 0.120 -1.909 -0.283", "O 0.131 1.627 -0.669", "O 1.068 3.029 1.543", "O 1.346 0.738 2.846", "H 1.822 0.044 1.262", "H 2.348 -1.026 0.099", "H -3.253 0.459 -0.894", "H -2.688 -1.474 -2.137", "H -2.107 0.664 -2.950", "H 1.208 0.715 -3.719", "H 0.342 -1.482 -3.647", "H 2.518 -1.045 -2.831", "H -1.338 0.912 1.126", "H -0.631 -2.257 2.445", "H -2.472 -0.795 2.926", "H -2.457 -1.947 0.829", "H 0.034 0.368 1.879", "H -0.469 -2.428 -0.846", "H 0.420 1.983 -1.521", "H 0.736 2.619 0.711", "H 2.453 0.598 -0.161", "H 1.079 0.542 3.755", "H 1.181 2.231 2.143"], "saddle 5": ["N 0.338 1.638 -0.640", "Si 0.487 -0.463 -0.826", "Si -1.646 -0.394 -1.908", "Si 1.797 -0.228 -2.821", "N -0.834 -0.411 1.203", "Si -1.222 -2.005 1.806", "O 0.410 -2.213 -0.797", "O 1.776 -0.370 0.290", "O -0.561 2.882 2.089", "O 1.285 1.126 2.416", "H -0.167 1.969 0.194", "H 1.278 2.034 -0.569", "H -2.867 -0.368 -1.039", "H -1.861 -1.550 -2.835", "H -1.785 0.819 -2.781", "H 2.316 1.151 -3.111", "H 1.075 -0.615 -4.078", "H 3.021 -1.096 -2.819", "H -1.660 0.172 1.050", "H 0.034 -2.733 2.090", "H -1.998 -1.935 3.078", "H -2.056 -2.728 0.822", "H -0.187 0.119 1.820", "H 1.163 -2.593 -0.322", "H 1.648 0.189 1.114", "H -1.384 2.487 2.411", "H -0.106 2.080 -1.449", "H 1.540 0.845 3.306", "H 0.168 2.192 2.305"], "the products' complex": ["N 2.249 0.561 0.651", "Si 0.550 0.468 1.108", "Si 0.094 1.936 2.912", "Si 0.264 -1.747 1.889", "N -0.038 -0.709 -2.570", "Si -1.063 -2.085 -2.782", "O -0.409 0.826 -0.131", "O -2.850 -0.190 -0.115", "O 2.591 -1.217 -1.564", "O -0.782 3.321 -0.881", "H 2.564 1.480 0.331", "H 2.913 0.234 1.356", "H 0.323 3.362 2.532", "H -1.323 1.842 3.374", "H 0.948 1.670 4.108", "H 0.418 -2.761 0.807", "H -1.091 -1.937 2.480", "H 1.250 -2.093 2.956", "H 0.087 -0.101 -3.381", "H -1.035 -2.878 -1.530", "H -2.489 -1.781 -3.097", "H -0.532 -2.904 -3.902", "H -0.207 -0.127 -1.728", "H -1.929 0.209 -0.097", "H -3.271 0.130 0.695", "H 1.704 -1.124 -1.993", "H 2.524 -0.604 -0.788", "H -0.826 3.842 -0.066", "H -0.633 2.375 -0.572"]}, "run_times": ["search by a learned potential (OrbMol-v2) plus a model of solvation (29 atoms): 736 s on 32 vCPUs (AMD EPYC).", "convergence of saddles, with the descents to their ends, by B3LYP-D4 in C-PCM water, in PySCF, 14 runs (29 atoms): 81 to 1,372 s each on 8 vCPUs (AMD EPYC, Intel Xeon).", "relaxation of the lowest candidates by B3LYP-D4 in C-PCM water, in PySCF, 9 runs (18 to 29 atoms): 46 to 1,015 s each on 8 vCPUs (AMD EPYC, Intel Xeon).", "vibrations by B3LYP-D4 in C-PCM water, in PySCF, 11 runs (29 atoms): 455 to 800 s each on 32 vCPUs (AMD EPYC, Intel Xeon).", "search by a learned potential (OrbMol-v2) plus a model of solvation, 3 runs (11 to 18 atoms): 108 to 298 s each on 16 vCPUs (AMD EPYC, Intel Xeon).", "vibrations by B3LYP-D4 in C-PCM water, in PySCF, 2 runs (14 to 18 atoms): 129 to 299 s each on 16 vCPUs (AMD EPYC).", "relaxation of the lowest candidates by B3LYP-D4 in C-PCM water, in PySCF, 4 runs (3 to 14 atoms): 17 to 111 s each on 4 vCPUs (AMD EPYC).", "vibrations by B3LYP-D4 in C-PCM water, in PySCF, 3 runs (3 to 11 atoms): 7 to 101 s each on 4 vCPUs (AMD EPYC).", "search by a learned potential (OrbMol-v2) plus a model of solvation, 2 runs (3 to 7 atoms): 10 to 22 s each on 4 vCPUs (AMD EPYC).", "def2-TZVPD single points in PySCF, in four functionals in SMD water, and in ωB97M-V also in C-PCM and a vacuum, 16 runs (3 to 29 atoms): 18 to 1,110 s each on 4 vCPUs (AMD EPYC)."]}